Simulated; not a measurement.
{"series": "Core levels after adsorption of OHx on bare MgO(100)", "what_changes": "the number of H", "about": "These values are gathered from the members' own records, and the series may have further members that aren't given here. A pair of members is compared in the methods that have both. The methods disagree on it if two put it in opposite orders, each by more than any stated margin, and it's otherwise too close to tell if one is within that margin. Signs are counted likewise. A percentage is null where the mean size is within the margin. Agreement between methods doesn't show that they're right.", "quantities": [{"quantity": "O 1s binding energy from the clean face's vacuum level, in eV", "methods_and_checks": ["Plane-wave PAW DFT in VASP 6.6.1, as the difference of total energies with and without a core hole, corrected on a surface for the hole's periodic images. Each functional takes the same structure, which r²SCAN+rVV10 in our DFT code relaxed, mostly from a learned potential's proposal. Each element's binding energies are tied to one measured line, so the functionals' agreement on their size shows little, and it's their changes between members that test them. The runs have a frozen core, and on our test molecules r²SCAN's 2p shifts of Al, Si, P and S were on average 6 to 7% larger than all-electron PySCF's, by up to 0.6 eV, and some metals' were off by as large a share or more. A small shift whose initial- and final-state parts nearly cancel can be off by a larger one. A member with unlike atoms of an element gives the sort that its note names. Unless the quantity names an element, that atom can be of another element from one member to the next, as the one that binds comes first. Outside metals each face has its own zero, its vacuum level, so a change of binding energy between faces includes that of their potentials, and spectra wouldn't show it as it stands. Members can differ in their site and coverage, and their own records have the known errors."], "members": [{"member": "O", "note": "1s of O, bonded to O and 2 Mg of the surface; its own record has a doubt. Its energy was slow to settle, probably as electrons drifted into a level that the hole pulls down, so every functional's value may include some or all of that transfer.", "r²SCAN": 535.54, "HSE06": 535.7, "PBEsol": 535.64}, {"member": "H2O", "note": "1s of O in H2O, bonded to 2 H, and to Mg of the surface", "r²SCAN": 537.91, "HSE06": 537.89, "PBEsol": 537.83}], "agreement": {"margin": 0.1, "all methods": {"on_each_member's_sign": {"agree": 2, "disagree": 0}, "on_each_pair's_order": {"agree": 1, "disagree": 0}}, "HSE06 against r²SCAN": {"on_each_member's_sign": {"agree": 2, "disagree": 0}, "on_each_pair's_order": {"agree": 1, "disagree": 0}, "mean_difference": 0.07, "mean_absolute_difference_as_percent_of_the_mean_size": 0.0, "mean_absolute_difference_in_changes_between_members_as_percent_of_their_mean_size": 7.6}, "PBEsol against r²SCAN": {"on_each_member's_sign": {"agree": 2, "disagree": 0}, "on_each_pair's_order": {"agree": 1, "disagree": 0}, "mean_difference": 0.01, "mean_absolute_difference_as_percent_of_the_mean_size": 0.0, "mean_absolute_difference_in_changes_between_members_as_percent_of_their_mean_size": 7.6}}}, {"quantity": "shift from the substrate's own line, of a surface atom that the species has changed, in eV", "methods_and_checks": ["Plane-wave PAW DFT in VASP 6.6.1, as the difference of total energies with and without a core hole, corrected on a surface for the hole's periodic images. Each functional takes the same structure, which r²SCAN+rVV10 in our DFT code relaxed, mostly from a learned potential's proposal. Each element's binding energies are tied to one measured line, so the functionals' agreement on their size shows little, and it's their changes between members that test them. The runs have a frozen core, and on our test molecules r²SCAN's 2p shifts of Al, Si, P and S were on average 6 to 7% larger than all-electron PySCF's, by up to 0.6 eV, and some metals' were off by as large a share or more. A small shift whose initial- and final-state parts nearly cancel can be off by a larger one. A member with unlike atoms of an element gives the sort that its note names. Unless the quantity names an element, that atom can be of another element from one member to the next, as the one that binds comes first. Outside metals each face has its own zero, its vacuum level, so a change of binding energy between faces includes that of their potentials, and spectra wouldn't show it as it stands. Members can differ in their site and coverage, and their own records have the known errors."], "members": [{"member": "O", "note": "2p3/2 of surface Mg bonded to 5 O, and to O of the species", "r²SCAN": 0.83, "HSE06": 0.9, "PBEsol": 0.81}, {"member": "H2O", "note": "2p3/2 of surface Mg bonded to 5 O, and to O of the species", "r²SCAN": 0.6, "HSE06": 0.65, "PBEsol": 0.59}], "agreement": {"margin": 0.1, "all methods": {"on_each_member's_sign": {"agree": 2, "disagree": 0}, "on_each_pair's_order": {"agree": 1, "disagree": 0}}, "HSE06 against r²SCAN": {"on_each_member's_sign": {"agree": 2, "disagree": 0}, "on_each_pair's_order": {"agree": 1, "disagree": 0}, "mean_difference": 0.06, "mean_absolute_difference_as_percent_of_the_mean_size": 8.4, "mean_absolute_difference_in_changes_between_members_as_percent_of_their_mean_size": 8.7}, "PBEsol against r²SCAN": {"on_each_member's_sign": {"agree": 2, "disagree": 0}, "on_each_pair's_order": {"agree": 1, "disagree": 0}, "mean_difference": -0.015, "mean_absolute_difference_as_percent_of_the_mean_size": 2.1, "mean_absolute_difference_in_changes_between_members_as_percent_of_their_mean_size": 4.3}}}]}